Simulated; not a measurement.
{"formula": "C14H38N8NiO12", "space_group": "P-1", "property": "band gap", "method": {"name": "HSE06, without phonons or spin–orbit coupling", "program": "dft", "known_error": "In our tests on 44 magnetic insulators of 3d metals, HSE06 missed the measured gap, mostly an edge of absorption, by 0.7 eV on average, and was usually too wide."}, "notes": ["Excitations within a partly filled d shell can absorb light far below this gap.", "Coordinates of k are in the reciprocal axes of the conventional cell.", "The remaining notes are on the crystal's structure and ground state.", "r²SCAN+rVV10 can choose the wrong magnetic order, or give one to a crystal that really has none."], "caution": "The crystal's structure or ground state is in some doubt; see the notes after the results.", "structure": {"cell": {"a": 6.573, "b": 8.609, "c": 10.745, "alpha": 82.31, "beta": 80.18, "gamma": 76.98}, "sites": [["N", "2i", 0.0647, 0.7548, 0.0551], ["N", "2i", 0.1312, 0.0397, 0.1537], ["N", "2i", 0.2819, 0.9602, 0.8744], ["N", "2i", 0.311, 0.3749, 0.1722], ["H", "2i", -0.0013, 0.8721, 0.666], ["H", "2i", 0.0759, 0.7475, 0.8015], ["H", "2i", 0.142, 0.6433, 0.3311], ["H", "2i", 0.102, 0.5752, 0.6341], ["H", "2i", 0.1429, 0.2346, 0.5225], ["H", "2i", 0.1917, 0.7848, 0.3941], ["H", "2i", 0.1942, 0.9329, 0.1996], ["H", "2i", 0.2022, 0.0641, 0.6979], ["H", "2i", 0.2482, 0.1027, 0.1283], ["H", "2i", 0.246, 0.3037, 0.7353], ["H", "2i", 0.2752, 0.292, 0.3943], ["H", "2i", 0.3168, 0.4755, 0.5322], ["H", "2i", 0.3265, 1.0047, 0.4288], ["H", "2i", 0.3562, 0.0528, 0.8705], ["H", "2i", 0.3697, 0.873, 0.6918], ["H", "2i", 0.3817, 0.8601, 0.9069], ["H", "2i", 0.3532, 0.6263, 0.618], ["H", "2i", 0.4933, 0.8491, 0.4562], ["H", "2i", 0.4997, 0.3489, 0.7167], ["Ni", "1a", 0, 0, 0], ["C", "2i", 0.0421, 0.8716, 0.7601], ["C", "2i", 0.1561, 0.6227, 0.0591], ["C", "2i", 0.2353, 0.9446, 0.7477], ["C", "2i", 0.2648, 0.4612, 0.0645], ["C", "2i", 0.2717, 0.5279, 0.6223], ["C", "2i", 0.3319, 0.3791, 0.9485], ["C", "2i", 0.3313, 0.4006, 0.7274], ["O", "2i", 0.0783, 0.742, 0.37], ["O", "2i", 0.257, 0.4429, 0.2746], ["O", "2i", 0.2773, 0.2057, 0.4651], ["O", "2i", 0.2741, 0.474, 0.8465], ["O", "2i", 0.3694, 0.8915, 0.4132], ["O", "2i", 0.4299, 0.2409, 0.9457]], "relaxed_in": "r²SCAN+rVV10", "starting_structure": "a measured one from the Crystallography Open Database"}, "values": {"band_gap_eV": 2.99, "gap_type": "direct", "valence_top_at": "zone-boundary point k = (0, 0.5, 0.5)", "conduction_bottom_at": "zone-boundary point k = (0, 0.5, 0.5)", "least_direct_gap_eV": 2.99}, "ground_state": {"method": "r²SCAN+rVV10", "program": "dft", "energy_above_hull_meV_per_atom": 184, "band_gap_eV": 1.43, "magnetic_order": "ferromagnetic", "kind_of_order_is_decided_in_this_method": false}, "notes_on_the_results": {"notes": ["Both edges belong to the majority spin.", "The valence bands are as high at the zone-boundary point k = (0, 0, 0.5), to within 0.01 eV.", "The remaining notes are on the crystal's structure and ground state.", "Its volume ends 7% smaller than in the measured structure from which it began. The calculation leaves out thermal and zero-point expansion.", "The magnetic order is undecided, since the lowest states are too close to rank with confidence."]}, "run_times": {"this_property": ["HSE06 single point with band energies (73 atoms, 18 k-points, bands at 9 k-points, spin-polarised): 1.7 min on 32 vCPUs (Intel Xeon)."]}}